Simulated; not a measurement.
{"formula": "K2Cd2SeS2", "space_group": "C2/m", "property": "Bader charges", "method": {"name": "r²SCAN+rVV10, with Bader's analysis of the density", "program": "our DFT code", "known_error": "In our tests on over 100 crystals, our DFT code's and VASP's mean charges of an element differed by 0.01 e in the median, and by about 0.3 e at most, in perchlorates, where our DFT code's match a calculation with all the electrons."}, "notes": ["A Bader charge is not an oxidation state: in a salt it's usually smaller, and in an alloy it also counts how the atoms share the space.", "Our own script averages the atoms' charges, and gives any maximum of the density on a bond between two like atoms of a non-metal or metalloid to those atoms.", "The remaining notes are on the crystal's structure and ground state.", "The gap in r²SCAN+rVV10 is typically 20 to 30% too narrow, by our tests."], "values": {"mean_charges_e": {"K": 0.82, "Cd": 0.84, "Se": -1.13, "S": -1.1}, "mean_basin_volumes_Å3": {"K": 22.1, "Cd": 21.0, "Se": 39.1, "S": 34.3}}, "structure": {"cell": {"a": 13.958, "b": 4.124, "c": 8.219, "beta": 122.86}, "sites": [["K", "4i", 0.4507, 0, 0.245], ["Cd", "4i", 0.201, 0, 0.3113], ["Se", "2a", 0, 0, 0], ["S", "4i", 0.1711, 0, 0.6065]], "relaxed_in": "r²SCAN+rVV10", "starting_structure": "a calculated one from the Alexandria database"}, "ground_state": {"method": "r²SCAN+rVV10", "program": "our DFT code", "energy_above_hull_meV_per_atom": 53, "magnetic_order": "none"}, "notes_on_the_results": {"notes": ["The basins leave out 2% of the cell, where the density is under 0.001 electrons per bohr³."]}, "run_times": {"this_property": ["Our DFT code, r²SCAN+rVV10 single point with Bader charges (7 atoms, 225 k-points): 33 s on 4 vCPUs (Intel Xeon)."]}}